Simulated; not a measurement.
{"title": "Dissociative adsorption, on bare α-Al₂O₃(0001): Ta(NtBu)(NEt₂)₃ dissociates at its bond to NEt₂", "sort": "dissociative adsorption", "process": "Steps of this sort occur in chemical vapour and atomic layer deposition. These molecules and this surface are one of many combinations that were calculated for comparison, and need not be a working process.", "equation": "Ta(NtBu)(NEt₂)₃ → Ta(NtBu)(NEt₂)₂* + NEt₂*", "notation": "A star marks what is bound to the surface. NtBu is tert-butylimido and NEt₂ is diethylamido.", "surface": "bare α-Al₂O₃(0001)", "molecules": ["Ta(NtBu)(NEt₂)₃, (tert-butylimido)tris(diethylamido)tantalum (TBTDET)"], "series": [{"series": "on several surfaces: Ta(NtBu)(NEt₂)₃ dissociates at its bond to NEt₂", "what_changes": "the surface", "here": "bare α-Al₂O₃(0001)"}], "method": {"slab": "The slab was cut from the bulk crystal, with 4 Al–O₃–Al layers, of which the lowest is held. Its back is bare and relaxed. The cell has r²SCAN+rVV10's own lattice constants. For this record DFT relaxed all but the 35 held atoms of the slab's 140 (Al₅₆O₈₄), in a periodic cell of 12.58 by 12.58 Å at 120° (1.37 nm²) that is 27.5 Å high. Any DFT that went into making the slab beforehand, as for its lattice constants, was done in our DFT code, another plane-wave PAW code.", "dft": "Plane-wave PAW DFT in VASP 6.6.1, with a cutoff of 500 eV, the Γ point alone, Gaussian smearing of 0.01 eV and a dipole correction. Each gas is one molecule in a box, at the same cutoff. The PAW datasets are VASP's Al, C_GW_new, H_GW, N_GW_new, O_GW_new and Ta_sv_GW, whose projectors are applied in real space on slabs. Structures were converged on r²SCAN+rVV10's own forces, to 0.03 eV/Å unless a doubt says otherwise, by our optimiser, in which a learned potential only chooses the next point. Each energy is then a single point from a fresh start, with its total moment held at a whole number. Where a closed shell on a slab had orbitals that polarise easily, or a narrow gap, a start with opposed moments was tried too, and a triplet if that won, if the gap was narrow or, in r²SCAN+rVV10, if one atom had filled and empty levels close together. A molecule with a small gap was tried at other total moments. Other methods began from r²SCAN+rVV10's moments, and on a slab kept an open shell's total. The lowest state is given, and that search can miss a lower one. The values in HSE06-D3(BJ), rev-vdW-DF2 and RPBE are such single points on r²SCAN+rVV10's structures, and not those methods' own minima or saddles. RPBE has no dispersion term, so can put a state that dispersion binds, as it does a large adsorbed molecule, far too high. Short launches in RPBE start each run, seed its spins, and print the charges of r²SCAN+rVV10's orbitals, which they then hold still. Their energies and forces, of which VASP can warn, aren't used.", "search": "Paths were searched with the potential PET-MAD (PET-MAD-S 1.6, learned from r²SCAN without spin), with D3(BJ) added. From 6 choices of reacting atoms it relaxed 224 poses with the bonds half made, tried to climb from 43 of them to saddles, and drove the bonds from 20 other starts, and found 7 paths, repeats included. The choices were of these sorts: with the molecule's Ta brought to an O atom bonded to three Al, and its N to an Al atom bonded to three O, across the bond between those; with the molecule's Ta brought to an O atom bonded to three Al, and its N to an Al atom bonded to three O. A second learned potential made 183 further searches for saddles and relaxed 200 poses of the adsorbed gas. The path that is given began as the second potential's proposal. 4 of the lowest paths were then tried in DFT. The record gives one that runs downhill from the gas if there is one, and otherwise the lowest, preferring those without side reactions. Each saddle has a negative curvature in DFT, and was followed down on both sides. A lower path, or another reaction altogether, may exist. Any barrier between the gas and the path's start wasn't searched for in DFT."}, "known_errors": ["This sort of step missed our check against measurements. Against 2 measured activation energies of water's and methanol's sticking on Si(001), with zero-point terms added, r²SCAN+rVV10 was off by 0.45 eV on average (123% of their mean size), and too low in each. On the same structures the error was 0.27 eV (74%) in HSE06-D3(BJ), 0.33 eV (92%) in rev-vdW-DF2, 0.15 eV (40%) in RPBE. An apparent activation energy of sticking is only a rough measure of the saddle's energy from the gas. No precursor was checked. These checks, and any counts of repeated searches, are from calculations in our DFT code, another code. On our DFT code's structures for 81 cases, VASP's barriers and energies differed from that code's by a mean 0.016 eV in r²SCAN+rVV10 (1.4% of their mean size), by 0.009 eV or less in HSE06-D3(BJ) and RPBE (under 1%), and by 0.031 eV in rev-vdW-DF2 (3%). In the 38 quickest of 64 cases that were repeated whole, r²SCAN+rVV10's values differed by a median 0.013 eV (1%). But three of those searches ended with another path or site, and had values up to fourfold, or 1.5 eV, apart.", "In 97 random steps of this kind, searched with one potential, a second search with twice the tries found a path more than 0.1 eV lower, or one with no barrier, in 16, where barriers averaged 0.9 eV. Three slower ones hadn't ended, and neither search can find a mechanism that wasn't among its routes.", "In our DFT code, a finer k-mesh moved barriers and reaction energies by under 0.01 eV on average (under 1%), and by 0.17 eV at most.", "Energies are electronic ones, extrapolated to no smearing, with no zero-point, thermal or entropy terms and no spin–orbit coupling. They hold for this slab and coverage, and the slab's size wasn't varied for this case."], "reacting_bonds": {"site_and_mechanism": "with the molecule's Ta brought to an O atom bonded to three Al, and its N to an Al atom bonded to three O, across the bond between those", "bonds_to_form": ["Ta141–O125", "N158–Al138"], "bonds_to_break": ["Ta141–N158"], "bonds_free_to_break_or_stay": ["O125–Al138"]}, "outcome": "One saddle was found on the path.", "values": [{"quantity": "barrier", "definition": "The energy of the saddle less that of the adsorbed complex. The path itself starts 0.36 eV above the latter, and no barrier between those two was calculated.", "eV": null}, {"quantity": "saddle's energy from the gas", "definition": "The energy of the saddle less that of the reactants apart. It's negative where the saddle lies below the gas's level.", "eV": null}, {"quantity": "reverse barrier", "definition": "The energy of the saddle less that of the path's end.", "eV": null}, {"quantity": "adsorption energy", "definition": "The energy of the adsorbed complex less that of the reactants apart. It's negative where the gas binds, before it reacts. Only places near the reacting sites were searched.", "eV": {"r²SCAN+rVV10": -4.2, "HSE06-D3(BJ)": -4.53, "rev-vdW-DF2": -3.77, "RPBE": -0.32}, "agreement": "The slab's 3 methods with dispersion agree on the sign, and span 0.76 eV, or 18% of r²SCAN+rVV10's value. RPBE, without dispersion, has the same sign as r²SCAN+rVV10."}, {"quantity": "reaction energy", "definition": "The energy of the path's end less that of the reactants apart. It's negative where the step releases energy. The product is the minimum in which this path ends, and may not be the lowest.", "eV": {"r²SCAN+rVV10": -3.61, "HSE06-D3(BJ)": -3.98, "rev-vdW-DF2": -3.24, "RPBE": 0.3}, "agreement": "The slab's 3 methods with dispersion agree on the sign, and span 0.74 eV, or 20% of r²SCAN+rVV10's value. RPBE, without dispersion, has the opposite sign to r²SCAN+rVV10."}, {"quantity": "reaction energy to the lowest product found", "definition": "The same equation's energy, to the lowest product of a separate search over sites and conformers, which a learned potential proposed and DFT relaxed. No path to that product was calculated. This case's series take this value. Its route or site, before it relaxed: with the molecule's Ta brought to an O atom bonded to three Al, and its N to an Al atom bonded to three O. In it O125 is bonded to Al138, Al104, Al111 and Ta141; Al134 is bonded to O113, O121, N158 and O132; Ta141 is bonded to N146, N188, O132, O125, N173 and O118; N158 is bonded to C159, C157 and Al134.", "eV": {"r²SCAN+rVV10": -4.75, "HSE06-D3(BJ)": -4.97, "rev-vdW-DF2": -4.3, "RPBE": -0.34}, "agreement": "The slab's 3 methods with dispersion agree on the sign, and span 0.67 eV, or 14% of r²SCAN+rVV10's value. RPBE, without dispersion, has the same sign as r²SCAN+rVV10."}], "notes": ["No rate is given, since the barrier or the vibrations that were calculated don't support one.", "HSE06-D3(BJ)'s exact exchange is on VASP's coarser grid (PRECFOCK = Fast). "], "states": {"about": "All of these are r²SCAN+rVV10's, unless a key names another method. An atom's number is its place in the cell, and a bonded neighbour is any atom within about 1.3 times the sum of the covalent radii, which at a saddle can be a mere contact. Energies count from the surface before the step, with any arriving gas far away. An imaginary wavenumber is from DFT's curvature along a direction that the optimiser's model gave, so its size is roughly a lower limit. A slab's gap and edges are those of the whole thin slab at its k-points, surface states and underside included, so they aren't the material's own. Where a molecule has no bound empty level, its LUMO is a state of its box. The dipole is the whole cell's, and is positive where its positive end is on top. Bader's charges are from VASP's smooth valence density, in basins that critic2 found, and in tests lay up to 0.23 e from those of our DFT code (about 6% of Si's, and 10% of H's). ", "in_order": [{"state": "the surface before the step", "is": "a minimum", "lengths_Å": {"O125–Al138": 1.69}, "bonded_neighbours_Å": {"O125": "Al138 1.69, Al111 1.80, Al104 1.89", "Al138": "O129 1.69, O117 1.69, O125 1.69, Al75 3.17"}, "bader_charges_e": {"O125": -1.64, "Al138": 2.45}, "gap_eV": {"r²SCAN+rVV10": 5.36, "HSE06-D3(BJ)": 6.16}, "band_edges_from_the_vacuum_eV": {"r²SCAN+rVV10": {"highest_filled": -6.7, "lowest_empty": -1.34}, "HSE06-D3(BJ)": {"highest_filled": -7.43, "lowest_empty": -1.27}}, "dipole_e_Å": -0.02}, {"state": "the arriving gas", "is": "a molecule of TaC₁₆H₃₉N₄", "lengths_Å": {"Ta141–N158": 1.98}, "bonded_neighbours_Å": {"Ta141": "N146 1.79, N158 1.98, N173 2.00, N188 2.02", "N158": "C157 1.46, C159 1.46, Ta141 1.98"}, "bader_charges_e": {"Ta141": 2.42, "N158": -1.27}, "homo_lumo_gap_eV": {"r²SCAN+rVV10": 4.28, "HSE06-D3(BJ)": 4.84}}, {"state": "the adsorbed complex", "is": "a minimum off the path, the lowest that was found with the gas whole, which may lie at another site", "energy_eV": -4.2, "lengths_Å": {"Ta141–N158": 1.98, "N173–Al134": 1.89, "N188–Al138": 1.89}, "bonded_neighbours_Å": {"Al134": "O113 1.71, O121 1.71, O132 1.81, N173 1.89", "Al138": "O129 1.72, O117 1.73, O125 1.74, N188 1.89", "Ta141": "N146 1.77, N158 1.98, N173 2.30, N188 2.32, O132 2.21", "N158": "C157 1.46, C159 1.48, Ta141 1.98", "N173": "C172 1.48, C174 1.48, Al134 1.89, Ta141 2.30", "N188": "C187 1.49, C189 1.49, Al138 1.89, Ta141 2.32"}, "bader_charges_e": {"Al134": 2.46, "Al138": 2.46, "Ta141": 2.48, "N158": -1.2, "N173": -1.43, "N188": -1.41, "sum over the atoms from the gas": -0.05}, "gap_eV": {"r²SCAN+rVV10": 3.74, "HSE06-D3(BJ)": 4.7}, "dipole_e_Å": 0.52, "other_bonds_since_the_reactants": "O132–Ta141, Al134–N173 and Al138–N188 formed"}, {"state": "the path's start", "is": "a minimum", "energy_eV": -3.84, "lengths_Å": {"Ta141–O125": 2.23, "N158–Al138": 1.88, "Ta141–N158": 2.32, "O125–Al138": 1.8}, "other_bonds_since_the_reactants": "Al139–N188 formed, and Al104–O125 parted"}, {"state": "the saddle", "is": "a saddle", "lengths_Å": {"Ta141–O125": 2.12, "N158–Al138": 1.83, "Ta141–N158": 3.04, "O125–Al138": 1.84}, "angles_deg": {"N158–Ta141–O125": 68, "Al138–O125–Ta141": 106, "Ta141–N158–Al138": 77, "O125–Al138–N158": 108}, "bonded_neighbours_Å": {"O125": "Al138 1.84, Al111 1.92, Al104 2.30, Ta141 2.12", "Al138": "O129 1.73, O117 1.73, O125 1.84, N158 1.83", "Ta141": "N146 1.77, N173 1.97, N188 2.19, O125 2.12", "N158": "C157 1.46, C159 1.47, Al138 1.83"}, "bader_charges_e": {"O125": -1.57, "Al138": 2.46, "Ta141": 2.47, "N158": -1.44, "sum over the atoms from the gas": -0.09}, "gap_eV": {"r²SCAN+rVV10": 2.89, "HSE06-D3(BJ)": 3.83}, "dipole_e_Å": 0.36, "other_bonds_since_the_reactants": "Al139–N188 formed, and Al104–O125 parted"}, {"state": "the path's end", "is": "a minimum", "energy_eV": -3.61, "lengths_Å": {"Ta141–O125": 2.08, "N158–Al138": 1.83, "Ta141–N158": 3.68, "O125–Al138": 1.89}, "bonded_neighbours_Å": {"O125": "Al138 1.89, Al111 1.93, Al104 2.28, Ta141 2.08", "Al138": "O117 1.73, O129 1.73, O125 1.89, N158 1.83", "Ta141": "N146 1.77, N173 1.97, N188 2.17, O125 2.08, O118 2.48", "N158": "C157 1.46, C159 1.46, Al138 1.83"}, "bader_charges_e": {"O125": -1.56, "Al138": 2.46, "Ta141": 2.48, "N158": -1.45, "sum over the atoms from the gas": -0.14}, "gap_eV": {"r²SCAN+rVV10": 2.66, "HSE06-D3(BJ)": 3.63}, "dipole_e_Å": 0.27, "other_bonds_since_the_reactants": "O118–Ta141 and Al139–N188 formed, and Al104–O125 parted"}]}, "structures": {"about": "Positions in Å of the reacting groups and the atoms that hold them, with the vacuum along +z. The slab is periodic in its plane, so two bonded atoms may be printed a cell apart. The minima and saddles are r²SCAN+rVV10's.", "the path's start": "Al104 10.82 2.12 11.40; Al111 8.12 1.55 11.81; O117 11.40 -1.09 12.57; O118 10.54 3.54 12.56; O125 9.53 1.14 13.02; O129 8.59 -1.58 12.56; Al138 9.87 -0.62 13.19; Al139 9.00 4.13 13.09; Ta141 9.65 1.67 15.18; C142 13.54 0.97 15.84; C143 12.62 2.10 16.33; C144 12.71 2.16 17.87; C145 13.14 3.42 15.75; N146 11.25 1.90 15.90; H147 13.33 0.03 16.37; H148 14.58 1.23 16.05; H149 13.44 0.78 14.77; H150 13.74 2.36 18.17; H151 12.40 1.21 18.31; H152 12.08 2.95 18.27; H153 12.74 4.28 16.29; H154 12.81 3.56 14.72; H155 14.23 3.47 15.80; C156 11.17 -1.31 17.12; C157 11.04 -1.30 15.60; N158 9.82 -0.63 15.08; C159 8.60 -1.30 15.59; C160 8.57 -2.82 15.54; H161 10.34 -1.84 17.60; H162 11.19 -0.30 17.51; H163 12.09 -1.82 17.41; H164 11.07 -2.33 15.22; H165 11.90 -0.80 15.15; H166 7.75 -0.91 15.01; H167 8.45 -0.99 16.63; H168 8.79 -3.20 14.54; H169 7.57 -3.16 15.82; H170 9.27 -3.27 16.25; C171 6.20 0.31 17.17; C172 7.04 1.37 16.46; N173 8.48 1.44 16.76; C174 8.85 1.24 18.15; C175 8.30 2.26 19.14; H176 5.16 0.44 16.85; H177 6.23 0.43 18.25; H178 6.49 -0.71 16.93; H179 6.58 2.34 16.69; H180 6.92 1.25 15.37; H181 8.54 0.24 18.47; H182 9.94 1.26 18.20; H183 7.21 2.36 19.08; H184 8.55 1.95 20.16; H185 8.73 3.25 18.97; C186 10.29 4.91 16.97; C187 9.97 4.90 15.48; N188 9.01 3.87 14.99; C189 7.59 4.29 15.26; C190 7.20 4.71 16.67; H191 11.16 5.54 17.15; H192 10.52 3.90 17.31; H193 9.47 5.29 17.58; H194 10.90 4.76 14.92; H195 9.60 5.89 15.17; H196 7.36 5.15 14.60; H197 6.94 3.50 14.90; H198 6.11 4.76 16.71; H199 7.55 4.02 17.43; H200 7.58 5.71 16.91", "the saddle": "Al104 10.82 2.10 11.39; Al111 8.12 1.53 11.80; O117 11.40 -1.09 12.55; O118 10.51 3.51 12.62; O125 9.54 1.08 13.00; O129 8.59 -1.57 12.56; Al138 9.89 -0.71 13.29; Al139 8.98 4.23 13.04; Ta141 9.63 2.02 14.90; C142 13.39 1.00 15.86; C143 12.51 2.16 16.34; C144 12.43 2.12 17.87; C145 13.18 3.47 15.92; N146 11.17 2.08 15.78; H147 13.10 0.06 16.33; H148 14.44 1.19 16.11; H149 13.32 0.85 14.78; H150 13.44 2.14 18.30; H151 11.92 1.22 18.22; H152 11.88 2.99 18.26; H153 12.69 4.33 16.37; H154 13.14 3.64 14.84; H155 14.23 3.47 16.22; C156 11.36 -1.61 17.09; C157 11.18 -1.63 15.58; N158 9.95 -1.00 15.10; C159 8.75 -1.63 15.66; C160 8.70 -3.16 15.62; H161 10.58 -2.19 17.60; H162 11.32 -0.59 17.48; H163 12.32 -2.04 17.37; H164 11.24 -2.67 15.23; H165 12.02 -1.12 15.10; H166 7.89 -1.26 15.09; H167 8.59 -1.32 16.70; H168 8.86 -3.54 14.61; H169 7.71 -3.50 15.96; H170 9.44 -3.62 16.29; C171 5.98 0.45 15.79; C172 6.89 1.67 15.85; N173 8.30 1.46 16.23; C174 8.52 0.97 17.59; C175 8.52 2.04 18.68; H176 4.95 0.79 15.60; H177 5.96 -0.11 16.73; H178 6.27 -0.25 14.99; H179 6.44 2.40 16.53; H180 6.89 2.14 14.85; H181 7.76 0.22 17.83; H182 9.48 0.46 17.59; H183 7.54 2.52 18.79; H184 8.76 1.57 19.64; H185 9.27 2.80 18.48; C186 10.41 5.29 16.82; C187 10.15 5.11 15.34; N188 9.08 4.14 14.96; C189 7.72 4.69 15.30; C190 7.33 4.81 16.77; H191 11.32 5.87 16.96; H192 10.55 4.32 17.31; H193 9.61 5.82 17.34; H194 11.06 4.79 14.84; H195 9.88 6.08 14.89; H196 7.66 5.68 14.84; H197 6.98 4.08 14.77; H198 6.24 4.74 16.86; H199 7.77 4.01 17.37; H200 7.63 5.76 17.21", "the path's end": "Al104 10.83 2.08 11.38; Al111 8.14 1.52 11.80; O117 11.40 -1.09 12.54; O118 10.48 3.49 12.67; O125 9.58 1.02 12.98; O129 8.59 -1.58 12.57; Al138 9.91 -0.80 13.37; Al139 8.95 4.30 13.02; Ta141 9.78 2.21 14.68; C142 13.40 0.88 15.77; C143 12.58 2.08 16.25; C144 12.38 1.96 17.76; C145 13.37 3.36 15.97; N146 11.30 2.13 15.58; H147 12.91 -0.05 16.06; H148 14.40 0.90 16.22; H149 13.53 0.85 14.69; H150 13.34 1.88 18.27; H151 11.78 1.08 18.00; H152 11.86 2.84 18.16; H153 12.85 4.25 16.33; H154 13.54 3.55 14.89; H155 14.36 3.32 16.44; C156 11.69 -2.08 16.93; C157 11.39 -2.05 15.43; N158 10.11 -1.44 15.08; C159 8.99 -2.06 15.76; C160 8.89 -3.59 15.65; H161 11.01 -2.74 17.47; H162 11.61 -1.09 17.38; H163 12.71 -2.45 17.10; H164 11.46 -3.08 15.04; H165 12.18 -1.51 14.90; H166 8.07 -1.63 15.36; H167 8.99 -1.82 16.84; H168 8.84 -3.91 14.61; H169 7.98 -3.94 16.15; H170 9.73 -4.09 16.13; C171 6.20 0.34 15.63; C172 7.06 1.60 15.69; N173 8.49 1.42 15.95; C174 8.80 0.80 17.24; C175 8.76 1.73 18.43; H176 5.16 0.62 15.41; H177 6.17 -0.19 16.58; H178 6.55 -0.35 14.85; H179 6.63 2.27 16.45; H180 6.96 2.13 14.73; H181 8.10 -0.03 17.41; H182 9.79 0.34 17.14; H183 7.76 2.13 18.61; H184 9.06 1.19 19.33; H185 9.45 2.57 18.30; C186 10.52 5.32 16.80; C187 10.21 5.23 15.32; N188 9.14 4.26 14.94; C189 7.78 4.74 15.37; C190 7.45 4.73 16.85; H191 11.45 5.88 16.94; H192 10.65 4.33 17.23; H193 9.75 5.84 17.37; H194 11.11 4.93 14.78; H195 9.93 6.21 14.92; H196 7.67 5.76 14.97; H197 7.05 4.14 14.83; H198 6.36 4.67 16.97; H199 7.90 3.88 17.36; H200 7.77 5.64 17.36"}, "run_times": ["search for the step's paths with the learned potential PET-MAD and D3(BJ) (200 atoms): 16,258 s on 16 vCPUs (AMD EPYC).", "first guesses at the step's saddles with the learned potential PET-MAD and D3(BJ) (200 atoms): 1,726 s on 16 vCPUs (AMD EPYC).", "searches for saddles and their ends with a learned potential, and not DFT, 3 runs (200 atoms): 17 to 645 s each on one shared H100.", "turning groups about their bonds, with no energies: 5 s on 4 vCPUs (AMD EPYC).", "relaxations with a learned potential, and not DFT, 2 runs (200 atoms): 44 to 96 s each on one shared H100.", "checks of the proposed structures with the learned potential PET-MAD and D3(BJ), 2 runs (200 atoms): 39 to 526 s each on 8 vCPUs (AMD EPYC).", "r²SCAN+rVV10 relaxation in VASP, with the learned potential PET-MAD choosing the steps, 9 runs (140 to 200 atoms): 383 to 1,239 s each on 32 vCPUs (AMD EPYC, Intel Xeon).", "r²SCAN+rVV10 single point in VASP, after a rough start in RPBE, 12 runs (140 to 200 atoms): 332 to 1,522 s each on 32 vCPUs (AMD EPYC, Intel Xeon).", "r²SCAN+rVV10 relaxation of a molecule in VASP, with the learned potential PET-MAD choosing the steps, 2 runs (60 atoms): 1,616 to 10,373 s each on 8 vCPUs (AMD EPYC).", "r²SCAN+rVV10 single point of a molecule in VASP, after a rough start in RPBE (60 atoms): 780 s on 8 vCPUs (AMD EPYC).", "r²SCAN+rVV10 search for saddles and their ends in VASP, with the learned potential PET-MAD choosing the steps (200 atoms): 12,126 s on 32 vCPUs (Intel Xeon).", "search for the lowest product with the learned potential PET-MAD and D3(BJ) (200 atoms): 1,468 s on 16 vCPUs (AMD EPYC).", "rev-vdW-DF2 single point in VASP, after a rough start in RPBE, 5 runs (140 to 200 atoms): 230 to 1,113 s each on 16 vCPUs (AMD EPYC, Intel Xeon).", "RPBE single point in VASP, after a rough start in RPBE, 5 runs (140 to 200 atoms): 179 to 916 s each on 16 vCPUs (AMD EPYC, Intel Xeon).", "HSE06-D3(BJ) single point in VASP, after a rough start in RPBE, 5 runs (140 to 200 atoms): 664 to 11,919 s each on 32 vCPUs (AMD EPYC, Intel Xeon).", "rev-vdW-DF2 single point of a molecule in VASP, after a rough start in RPBE (60 atoms): 10,388 s on 8 vCPUs (AMD EPYC).", "RPBE single point of a molecule in VASP, after a rough start in RPBE (60 atoms): 5,705 s on 8 vCPUs (AMD EPYC).", "HSE06-D3(BJ) single point of a molecule in VASP, after a rough start in RPBE (60 atoms): 1,091 s on 8 vCPUs (AMD EPYC).", "r²SCAN+rVV10 force constants by finite differences in VASP, 4 runs (140 to 200 atoms): 5,533 to 25,131 s each on 32 vCPUs (AMD EPYC, Intel Xeon).", "r²SCAN+rVV10 force constants by finite differences in VASP (60 atoms): 19,311 s on 8 vCPUs (AMD EPYC)."]}